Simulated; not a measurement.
{"formula": "Li4AgBr5", "space_group": "P3m1", "property": "effective masses", "method": {"name": "r²SCAN+rVV10 without spin–orbit coupling or phonons, as the bare bands' conductivity masses, averaged over each edge's carriers at 300 K", "program": "The DFT code and BoltzTraP2 26.3.1", "known_error": "In our tests against HSE06 with spin–orbit coupling, r²SCAN's mean masses were 8% off for the electrons of 12 semiconductors and 13% off for the holes of nine, which were mostly too light."}, "notes": ["A carrier's mass is the harmonic mean over directions.", "The distance to the next band is the least at one k-point, among the states within 0.1 eV of the edge.", "Spin–orbit coupling splits a degenerate valence top, and can make the holes' density-of-states mass lighter.", "Values are capped at 50 mₑ. A heavier mass is only rough, and the interpolation's noise can make it far too light.", "The remaining notes are on the crystal's structure and ground state.", "r²SCAN+rVV10 puts Cu's and Ag's filled d levels too high, so such a compound's gap is typically 1 to 2 eV too narrow, and can close."], "values": {"electron_mass_mₑ": 0.61, "electron_masses_by_direction_mₑ": {"in the ab plane": 0.4, "along c": "over 50"}, "electron_density_of_states_mass_mₑ": 0.62, "effective_density_of_conduction_states_at_300_K_per_cm3": 1.2e+19, "conduction_bottom_at": "Γ", "distance_to_the_next_conduction_band_eV": 0.6, "hole_mass_mₑ": 2.3, "hole_masses_by_direction_mₑ": {"in the ab plane": 1.5, "along c": "over 50"}, "hole_density_of_states_mass_mₑ": 2.4, "effective_density_of_valence_states_at_300_K_per_cm3": 9.3e+19, "valence_top_at": "Γ", "distance_to_the_next_valence_band_eV": 0.0}, "structure": {"cell": {"a": 4.159, "c": 34.027}, "sites": [["Li", "1a", 0, 0, 0], ["Li", "1a", 0, 0, 0.1936], ["Li", "1a", 0, 0, 0.3878], ["Li", "1a", 0, 0, 0.582], ["Li", "1a", 0, 0, 0.7913], ["Li", "1b", "1/3", "2/3", 0.0965], ["Li", "1b", "1/3", "2/3", 0.2907], ["Li", "1b", "1/3", "2/3", 0.4849], ["Ag", "1b", "1/3", "2/3", 0.6822], ["Ag", "1b", "1/3", "2/3", 0.8909], ["Br", "1a", 0, 0, 0.1198], ["Br", "1a", 0, 0, 0.314], ["Br", "1a", 0, 0, 0.5082], ["Br", "1a", 0, 0, 0.7173], ["Br", "1a", 0, 0, 0.926], ["Br", "1b", "1/3", "2/3", 0.0227], ["Br", "1b", "1/3", "2/3", 0.2169], ["Br", "1b", "1/3", "2/3", 0.4111], ["Br", "1b", "1/3", "2/3", 0.6044], ["Br", "1b", "1/3", "2/3", 0.8131]], "relaxed_in": "r²SCAN+rVV10", "starting_structure": "a calculated one from the Alexandria database"}, "ground_state": {"method": "r²SCAN+rVV10", "program": "dft", "energy_above_hull_meV_per_atom": 29, "magnetic_order": "none"}, "notes_on_the_results": {"notes": ["Electrons, whose edge lies at Γ: 0.40 mₑ in the ab plane and 2900 along c, with a harmonic mean of 0.61. Their density-of-states mass, with all bands and valleys, is 0.62 mₑ. At the edge's own wavevector, the next band lies 0.62 eV higher. Among the states within 0.1 eV of the edge, that vertical distance falls to about 0.60 eV.", "Holes, whose edge lies at Γ: 1.51 mₑ in the ab plane and over 100000 along c, with a harmonic mean of 2.26. Their density-of-states mass, with all bands and valleys, is 2.40 mₑ. Two bands meet at the edge, to within 5 meV."]}, "run_times": {"this_property": ["r²SCAN+rVV10 single point with band energies, 5 runs (20 atoms, 36 k-points): from 8 s (bands at 19 k-points) to 55 s (bands at 320 k-points) on 16 vCPUs (Intel Xeon), summing to 2.4 min.", "r²SCAN+rVV10 single point with band energies (20 atoms, 36 k-points, bands at 1 k-point): 25 s on 4 vCPUs (Intel Xeon).", "BoltzTraP2, band interpolation and Boltzmann transport (20 atoms, 5 bands, 76 irreducible k-points): 3 s on 4 vCPUs (AMD EPYC).", "Together these used 40 vCPU-minutes."]}}